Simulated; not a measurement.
{"formula": "NaAgTiCl6", "space_group": "P312", "property": "relaxed structure and formation energy", "method": {"name": "r²SCAN+rVV10", "program": "dft"}, "notes": ["A learned potential took the relaxation's first steps, and DFT finished it. No distortion of lower symmetry was looked for, except any that an order of spins or orbitals brings, so the crystal may be unstable against one.", "The hull is built from a list of measured and predicted phases of these elements, in the same method. Most of those were relaxed by a learned potential and then loosely by DFT, which in a few left the potential's cell as it was.", "In our tests the cohesive energies of 22 transition metals missed by 0.4 eV per atom on average, and a compound carries its elements' errors in proportion.", "Our list of phases has no other structure of this formula, so none was compared.", "r²SCAN+rVV10 puts Cu's and Ag's filled d levels too high, so such a compound's gap is typically 1 to 2 eV too narrow, and can close."], "values": {"formation_energy_eV_per_atom": -1.655, "energy_above_hull_meV_per_atom": 31, "cohesive_energy_eV_per_atom": 3.55, "band_gap_eV": 1.21, "gap_is_direct": false, "least_direct_gap_eV": 1.31, "density_g_per_cm3": 3.0, "volume_Å3_per_atom": 24.09, "magnetic_order": "none", "dimensions_of_bonding": 3, "is_polar": false, "nearest_neighbours_Å": {"Ti–Cl": 2.36, "Ag–Cl": 2.7, "Na–Cl": 2.8}, "neighbours": {"Na": "6 Cl at 2.80 Å [NaCl₆ octahedron, angles 81 to 95°]", "Ag": "6 Cl at 2.70 Å [AgCl₆ octahedron, angles 77 to 96°]", "Ti": "6 Cl at 2.36 Å [TiCl₆ octahedron]", "Cl": "1 Ti at 2.36 Å, 1 Ag at 2.70 Å and 1 Na at 2.80 Å"}, "shortest_distances_of_other_pairs_Å": {"Ag–Ti": 3.78}, "lowest_mixture_of_other_formulas": [{"formula": "Na2TiCl6", "space_group": "P2_1/c", "share_of_atoms": 0.5, "formation_energy_eV_per_atom": -2.019, "structure_is_from": "Alexandria"}, {"formula": "TiCl4", "space_group": "C2/c", "share_of_atoms": 0.278, "formation_energy_eV_per_atom": -1.897, "structure_is_by_analogy": true}, {"formula": "AgCl", "space_group": "Fm-3m", "share_of_atoms": 0.222, "formation_energy_eV_per_atom": -0.673, "structure_is_from": "the Materials Project"}], "energy_above_that_mixture_meV_per_atom": 31}, "structure": {"cell": {"a": 6.545, "c": 5.843}, "sites": [["Na", "1a", 0, 0, 0], ["Ag", "1d", "1/3", "2/3", 0.5], ["Ti", "1f", "2/3", "1/3", 0.5], ["Cl", "6l", 0.3744, 0.0401, 0.7344]], "relaxed_in": "r²SCAN+rVV10", "before_relaxation": {"source": "a calculated one from the Alexandria database", "space_group": "P312", "cell": {"a": 6.693, "c": 6.048}, "sites": [["Na", "1a", 0, 0, 0], ["Ag", "1d", "1/3", "2/3", 0.5], ["Ti", "1f", "2/3", "1/3", 0.5], ["Cl", "6l", 0.3803, 0.043, 0.7274]]}}, "notes_on_the_results": {"notes": ["Through its 6 Cl, Na shares corners with 6 Ag and 6 Ti. Through its 6 Cl, Ag shares edges with 3 Ti, and corners with 6 Na. Through its 6 Cl, Ti shares edges with 3 Ag, and corners with 6 Na.", "The formation energy is relative to bcc Na, fcc Ag, ω-Ti (lower in r²SCAN+rVV10 than its usual form) and Cl₂ molecules.", "The TiCl₄ in the mixture lies 12 meV per atom below a measured form, which is in space group P2_1/c (COD 2201249).", "No lower state came from starting with parallel or opposed spins.", "The band gap is indirect, from a point near k = (0, 0, 0.43) to L. The least direct gap lies at a point near k = (0, 0, 0.38). Here k is in the reciprocal axes of the conventional cell."], "on_the_method": {"known_error": "On compounds with a large volume per atom in our tests, it missed measured formation enthalpies by 0.06 eV per atom and volumes by 1.7% on average. Its competing phases and elements may have used any of our builds. Put on one zero, their energies agreed within 0.13 meV per atom in nine of ten, but about one magnetic run in fifty ended in another state."}}, "run_times": {"relaxation_and_ground_state": ["The learned potential PET-MAD, first guess at the structure, which DFT may not use (9 atoms): 11 s on 4 vCPUs (AMD EPYC).", "r²SCAN+rVV10 single point, 4 runs (9 atoms): from 8 s (36 k-points, light settings) to 24 s (4×4×4 k-mesh, spin-polarised) on 4 vCPUs (Intel Xeon), summing to 57 s.", "r²SCAN+rVV10 single point (18 atoms, 32 k-points, spin-polarised, light settings): 18 s on 16 vCPUs (Intel Xeon).", "r²SCAN+rVV10 relaxation (9 atoms, 4×4×4 k-mesh, 5 steps): 15 s on 4 vCPUs (Intel Xeon).", "r²SCAN+rVV10 single point with band energies, 2 runs (9 atoms, 4×4×4 k-mesh): 23 s (bands at 21 k-points) and 24 s (bands at 64 k-points) on 4 vCPUs (Intel Xeon).", "r²SCAN+rVV10 single point with band energies (9 atoms, 4×4×4 k-mesh, bands at 76 k-points): 8 s on 16 vCPUs (Intel Xeon).", "Together these used 16 vCPU-minutes."]}}